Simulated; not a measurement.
{"guest": "Pd", "face": "MnP-type RhSi(011)", "about": "Pd in place of Rh, from the face inwards. That bears on whether it gathers at the face of a growing film of RhSi, or is buried in it. The face was cut from the crystal with a = 5.57, b = 3.11, c = 6.39 Å, with Si outermost.", "method": "Plane-wave PAW DFT in VASP 6.6.1, with its usual datasets at 450 eV. rev-vdW-DF2 made the structures, from the proposals of the learned potential PET-MAD. RPBE, BEEF-vdW and r²SCAN+rVV10 are single points on those, with all lengths scaled to each one's own lattice. The face is an ideal one, in a small cell with no other defect, and energies are electronic unless they say otherwise. The slab is Rh32Si32, 9.8 Å thick with its lowest 20 atoms held, in a cell of 0.79 nm² by 23.6 Å. Its k-mesh is 3×3 for structures and 4×4 shifted for energies, which are extrapolated from a Gaussian smearing of 0.2 eV, and have a dipole correction. The slab's runs have no spin, and each state was tested for a magnet from one start in rev-vdW-DF2. Against rev-vdW-DF2's, lengths are +0.8% in RPBE, +0.5% in BEEF-vdW, -0.5% in r²SCAN+rVV10. The guest is counted from solid Pd, and the atom that it replaces from solid Rh, which needn't be in equilibrium with this compound.", "search": "One Rh atom was replaced in each of 3 of its planes. At each site, PET-MAD relaxed 32 starts up to 1.5 Å off the site, and DFT the lowest one or two that stayed within 2.4 Å of it and left the other atoms on theirs. Any structure in which whole planes of the film had slid was set aside, even if lower, since these values are for the unfaulted film. The guest may be lower between the atoms, on top of the face, or where a neighbour has filled the site, none of which is sought here, and nor is any barrier.", "known_errors": ["Our check against measurements, mostly quoted ones, had only lone atoms in pure metals, with no halogen and only two on a lattice site. It added the interstitials' zero-point energies. For the deepest H's energy against the enthalpy of solution in the bulk, in 14 cases (H), rev-vdW-DF2 was off by a mean 0.11 eV (24% of their mean size), and by 21% in the changes between them, which met our mark. The first figure is 42% in RPBE, 52% in BEEF-vdW and 23% in r²SCAN+rVV10. For the face's state against the deepest, beside the enthalpy of segregation, in 15 cases (C, S, Si and H), rev-vdW-DF2 was off by a mean 0.29 eV (23% of their mean size), and by 56% in the changes between them, which missed our mark. The first figure is 25% in RPBE, 25% in BEEF-vdW and 30% in r²SCAN+rVV10. Those on a lattice site were off by 0.70 eV (50%) and 0.75 eV (79%), against measurements that we had marked beforehand as weak.", "In random samples, the differences between a case's states and tops moved by a mean 0.01 eV (1% of their mean size) and at most 0.10 eV, in 174 cases, with two more k-points each way in rev-vdW-DF2. Lone atoms' formation energies then moved by a mean 0.01 eV (1% of their mean size) and at most 0.14 eV, in 171 cases. The Bader charges' grid wasn't tested.", "Our DFT code, a second code with its own datasets, differed on the energies between states and tops by a mean 0.02 eV (1% of their mean size) and at most 0.14 eV, in 122 cases, and in r²SCAN+rVV10 by a mean 0.02 eV (1% of their mean size) and at most 0.15 eV, in 122 cases. It didn't repeat the formation energies.", "On lattice sites, a larger slab moved those differences in rev-vdW-DF2 by a mean 0.11 eV (13% of their mean size) and at most 0.53 eV, in 18 cases, and the formation energies by a mean 0.09 eV (5% of their mean size) and at most 0.59 eV, in 20 cases.", "Between the atoms, a larger slab moved those differences in rev-vdW-DF2 by a mean 0.08 eV (4% of their mean size) and at most 0.37 eV, in 9 cases, and the formation energies by a mean 0.05 eV (4% of their mean size) and at most 0.20 eV, in 9 cases.", "With three times the starts, on the same potential, 1 of 119 states and 1 of 15 tops were new or over 0.05 eV lower."], "sites": [{"site_under_the_outermost_atoms_Å": 0.5, "the_guest_lies": "in the site", "formation_energy_eV": {"rev-vdW-DF2": 0.17, "RPBE": 0.23, "BEEF-vdW": 0.3, "r²SCAN+rVV10": 0.25, "range": "0.13 eV, 55% of their mean size", "signs": "agree"}, "energy_over_that_at_3.3_Å_eV": {"rev-vdW-DF2": -0.2, "RPBE": -0.19, "BEEF-vdW": -0.21, "r²SCAN+rVV10": -0.21, "range": "0.02 eV, 10% of their mean size", "signs": "agree"}, "in_rev-vdW-DF2": {"move_off_the_site_Å": 0.09, "height_over_the_clean_face's_outermost_atoms_Å": -0.44, "nearest_neighbours_Å": {"Si": [2.42, 2.43, 2.44, 2.47, 2.52], "Rh": [2.79, 2.88]}, "bader_charge_e": -0.64, "largest_move_of_a_film_atom_Å": 0.07, "it_and_its_neighbours_Å": "Pd 0.00 0.00 -0.44; Si -2.31 -0.53 0.05; Si -0.16 2.23 -1.40; Si 0.99 -2.18 0.02; Si -0.22 -1.23 -2.57; Si 2.29 -0.46 -1.38; Rh -1.22 -2.49 -0.75; Rh 2.18 1.85 -0.76"}}, {"site_under_the_outermost_atoms_Å": 0.8, "the_guest_lies": "in the site", "formation_energy_eV": {"rev-vdW-DF2": 0.15, "RPBE": 0.22, "BEEF-vdW": 0.28, "r²SCAN+rVV10": 0.22, "range": "0.13 eV, 60% of their mean size", "signs": "agree"}, "energy_over_that_at_3.3_Å_eV": {"rev-vdW-DF2": -0.22, "RPBE": -0.21, "BEEF-vdW": -0.22, "r²SCAN+rVV10": -0.23, "range": "0.02 eV, 9% of their mean size", "signs": "agree"}, "in_rev-vdW-DF2": {"move_off_the_site_Å": 0.17, "height_over_the_clean_face's_outermost_atoms_Å": -0.63, "nearest_neighbours_Å": {"Si": [2.41, 2.43, 2.45, 2.47, 2.61], "Rh": [2.78, 2.86]}, "bader_charge_e": -0.58, "largest_move_of_a_film_atom_Å": 0.1, "it_and_its_neighbours_Å": "Pd 0.00 0.00 -0.63; Si 2.25 0.46 -1.37; Si -2.28 0.51 0.05; Si 0.11 -2.35 0.06; Si -0.95 2.16 -1.39; Si -1.09 -1.36 -2.56; Rh -2.13 -1.79 -0.49; Rh 1.28 2.56 -0.50"}}, {"site_under_the_outermost_atoms_Å": 3.3, "the_guest_lies": "in the site", "formation_energy_eV": {"rev-vdW-DF2": 0.37, "RPBE": 0.42, "BEEF-vdW": 0.5, "r²SCAN+rVV10": 0.46, "range": "0.13 eV, 30% of their mean size", "signs": "agree"}, "in_rev-vdW-DF2": {"move_off_the_site_Å": 0.05, "height_over_the_clean_face's_outermost_atoms_Å": -3.28, "nearest_neighbours_Å": {"Si": [2.44, 2.47, 2.48, 2.52, 2.52, 2.6], "Rh": [2.82, 2.83, 2.93]}, "bader_charge_e": -0.62, "largest_move_of_a_film_atom_Å": 0.1, "it_and_its_neighbours_Å": "Pd 0.00 0.00 -3.28; Si 1.20 0.41 -5.36; Si -0.08 2.34 -2.49; Si 2.31 -0.46 -2.49; Si -2.28 -0.44 -4.25; Si 1.00 -2.10 -4.24; Si -1.03 -1.35 -1.30; Rh 2.14 1.83 -3.50; Rh -1.27 -2.51 -3.50; Rh -1.09 0.97 -0.73"}}], "run_times": ["rev-vdW-DF2 single points on a crystal at several volumes in VASP, 3 runs (1 to 8 atoms): 361 to 872 s each on 16 vCPUs (AMD EPYC).", "RPBE single points on a crystal at several volumes in VASP, 3 runs (1 to 8 atoms): 25 to 295 s each on 16 vCPUs (AMD EPYC, Intel Xeon).", "BEEF-vdW single points on a crystal at several volumes in VASP, 3 runs (1 to 8 atoms): 225 to 846 s each on 16 vCPUs (AMD EPYC, Intel Xeon).", "r²SCAN+rVV10 single points on a crystal at several volumes in VASP, 3 runs (1 to 8 atoms): 82 to 819 s each on 16 vCPUs (AMD EPYC).", "a search with the learned potential PET-MAD, 4 runs (64 atoms): 43 to 84 s each on 16 vCPUs (AMD EPYC).", "rev-vdW-DF2 relaxation of a slab in VASP, with the learned potential PET-MAD choosing the steps, 5 runs (64 atoms): 655 to 981 s each on 16 vCPUs (AMD EPYC, Intel Xeon).", "rev-vdW-DF2 single point on a slab in VASP, with Bader's charges by critic2, 4 runs (64 atoms): 478 to 907 s each on 16 vCPUs (AMD EPYC, Intel Xeon).", "RPBE, BEEF-vdW and r²SCAN+rVV10 single points on a slab in VASP, 4 runs (64 atoms): 2,163 to 5,052 s each on 16 vCPUs (AMD EPYC, Intel Xeon).", "rev-vdW-DF2 test for spin in VASP, 4 runs (64 atoms): 1,634 to 5,725 s each on 16 vCPUs (AMD EPYC)."]}